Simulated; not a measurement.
{"formula": "Lu3Cu4Si4", "space_group": "Immm", "property": "Bader charges", "method": {"name": "r²SCAN, with Bader's analysis of the density", "program": "our DFT code", "known_error": "In our tests on over 100 crystals, our DFT code's and VASP's mean charges of an element differed by 0.01 e in the median, and by about 0.3 e at most, in perchlorates, where our DFT code's match a calculation with all the electrons."}, "notes": ["Sites are numbered by element in the order of the structure's list, and are given only where an element's atoms differ by 0.05 e or more.", "A Bader charge is not an oxidation state: in a salt it's usually smaller, and in an alloy it also counts how the atoms share the space.", "Our own script averages the atoms' charges, and gives any maximum of the density on a bond between two like atoms of a non-metal or metalloid to those atoms.", "Electrons between the atoms, as in an electride, count as an atom's unless the density has a maximum there."], "structure": {"cell": {"a": 4.036, "b": 6.45, "c": 13.369}, "sites": [["Lu", "2a", 0, 0, 0], ["Lu", "4j", 0.5, 0, 0.3716], ["Cu", "8l", 0, 0.3081, 0.3297], ["Si", "4h", 0, 0.1866, 0.5], ["Si", "4i", 0, 0, 0.2165]], "relaxed_in": "r²SCAN", "starting_structure": "a calculated one from the Materials Project"}, "values": {"mean_charges_e": {"Lu": 1.61, "Cu": -0.35, "Si": -0.86}, "charges_of_unlike_sites_e": {"Si1": -1.09, "Si2": -0.62}, "mean_basin_volumes_Å3": {"Lu": 14.0, "Cu": 13.9, "Si": 19.1}}, "ground_state": {"method": "r²SCAN", "program": "our DFT code", "energy_above_hull_meV_per_atom": 0, "magnetic_order": "none"}, "run_times": {"this_property": ["Our DFT code, r²SCAN single point with Bader charges (11 atoms, 480 k-points): 48 s on 4 vCPUs (AMD EPYC)."]}}